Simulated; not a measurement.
{"formula": "Cd6SnO8", "space_group": "Fm-3m", "property": "refractive index and optical absorption", "method": {"name": "r²SCAN by independent particles, moved to HSE06's gap, without excitons, local fields, phonons or spin–orbit coupling", "program": "dft", "known_error": "In our tests on 54 crystals with direct gaps over 1.2 eV, it missed the refractive index measured below the gap by 3% on average, while Abbe numbers were about a quarter too high, and absorption near the edge was often only half the measured."}, "notes": ["The onsets share the error of HSE06's gap. In our tests on 31 oxides and halides of Zn, Cd, Ga, In, Ge, Sn or Sb, HSE06's gap was nearly always narrower than the measured one, by 0.55 eV on average.", "The remaining notes are on the crystal's structure and ground state.", "The gap of an oxide of Zn, Cd, In or tetravalent Sn in r²SCAN is often half the real one."], "caution": "Some of these results are doubtful; see the notes after them.", "values": {"refractive_index_at_long_wavelengths": 2.11, "electronic_permittivity": 4.46, "refractive_index_at_589_nm": 2.22, "abbe_number": null, "onset_of_direct_absorption_at_1_per_μm_eV": 2.88, "onset_above_band_gap_eV": 1.44, "onset_of_direct_absorption_at_10_per_μm_eV": 3.34, "direct_absorption_at_589_nm_per_μm": 0.21, "efficiency_of_an_ideal_solar_cell_0.5_μm_thick_by_direct_absorption_percent": 6.9}, "structure": {"cell": {"a": 9.37}, "sites": [["Cd", "24d", 0, 0.25, 0.25], ["Sn", "4a", 0, 0, 0], ["O", "8c", 0.25, 0.25, 0.25], ["O", "24e", 0.2224, 0, 0]], "relaxed_in": "r²SCAN", "starting_structure": "a calculated one from the Open Quantum Materials Database"}, "ground_state": {"method": "r²SCAN", "program": "dft", "energy_above_hull_meV_per_atom": 15, "magnetic_order": "none"}, "notes_on_the_results": {"notes": ["Every transition is moved up by 0.87 eV, which makes the least direct gap 1.44 eV, as in HSE06. That is also its band gap.", "The transition across r²SCAN's least direct gap, at Γ, is forbidden or nearly so: its Kane energy 2|p|²/m is under 0.01 eV. The first transition at that point whose mean Kane energy is 1 eV or more lies 1.45 eV higher.", "Direct absorption that is under 1 per μm, but can still matter in a thick piece, begins at the least direct gap of 1.44 eV.", "Up to 8 eV, the mean ε₂, smoothed by 0.1 eV, has peaks of 2.8 at 4.8 eV and 3.5 at 6.2 eV.", "Light of 589 nm lies above the direct gap, so the index there is the real part of a complex one, which we haven't tested and which can change fast with the wavelength. The index rises by 0.0970 from 656 to 486 nm, for an Abbe number of 12.6, which doesn't count, since the crystal absorbs at or near those wavelengths.", "Sunlight (AM1.5G) offers 31.2 mA/cm² above the band gap of 1.44 eV, of which a film 500 nm thick on a mirror, with no reflection at its front, absorbs 6.7. With only the radiative loss of a perfect absorber with that gap, a film's efficiency would be 6.9%. That is as uncertain as the absorption near the edge.", "The shift exceeds the gap that it corrects, so the strength of the absorption near the edge is uncertain."]}, "run_times": {"this_property": ["HSE06 single point (15 atoms, 4×4×4 k-mesh): 11 s on 16 vCPUs (Intel Xeon 6975P-C).", "r²SCAN single point with independent-particle optics (15 atoms, 6×6×6 k-mesh, 136 bands, k·p interpolation between the k-points): 67 s on 4 vCPUs (Intel Xeon).", "r²SCAN single point with independent-particle optics (15 atoms, 6×6×6 k-mesh, 1 k-point for the optics, 20 empty bands): 19 s on 4 vCPUs (Intel Xeon).", "Together these used 8.7 vCPU-minutes."]}}